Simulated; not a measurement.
{"formula": "C4H2CdN2O2", "space_group": "C2/c", "property": "effective masses", "method": {"name": "r²SCAN+rVV10 without spin–orbit coupling or phonons, as the bare bands' conductivity masses, averaged over each edge's carriers at 300 K", "program": "The DFT code and BoltzTraP2 26.3.1"}, "notes": ["A carrier's mass is the harmonic mean over directions.", "The distance to the next band is the least at one k-point, among the states within 0.1 eV of the edge.", "Coordinates of k are in the reciprocal axes of the conventional cell.", "The remaining notes are on the crystal's structure and ground state.", "The gap in r²SCAN+rVV10 is typically 20 to 30% too narrow, by our tests."], "caution": "Some of these results are doubtful; see the notes after them.", "values": {"electron_mass_mₑ": 10, "electron_masses_by_direction_mₑ": {"at 6° from [101]": 5.2, "along b": 16, "at 21° from [10−1]": 26}, "electron_density_of_states_mass_mₑ": 11, "effective_density_of_conduction_states_at_300_K_per_cm3": 9.6e+20, "conduction_bottom_at": "zone-boundary point k = (1, 0, 0)", "distance_to_the_next_conduction_band_eV": 0.0, "hole_mass_mₑ": 3.3, "hole_masses_by_direction_mₑ": {"at 8° from [10−1]": 1.3, "at 19° from [101]": 9.8, "along b": 29}, "hole_density_of_states_mass_mₑ": 7.7, "effective_density_of_valence_states_at_300_K_per_cm3": 5.4e+20, "valence_top_at": "near k = (0.47, 0, −0.41)", "distance_to_the_next_valence_band_eV": 0.0}, "structure": {"cell": {"a": 12.171, "b": 10.191, "c": 7.573, "beta": 104.77}, "sites": [["Cd", "8f", 0.1336, 0.099, 0.4303], ["C", "8f", 0.0996, 0.1894, 0.9935], ["C", "8f", 0.1089, 0.3285, 0.9888], ["C", "8f", 0.1407, 0.3851, 0.8476], ["C", "8f", 0.1587, 0.3044, 0.7036], ["O", "8f", 0.0673, 0.1276, 0.1222], ["O", "8f", 0.179, 0.3512, 0.5568], ["N", "8f", 0.1227, 0.1176, 0.8606], ["N", "8f", 0.1504, 0.1737, 0.717], ["H", "8f", 0.0903, 0.3859, 0.0981], ["H", "8f", 0.1495, 0.4905, 0.8404]], "relaxed_in": "r²SCAN+rVV10", "starting_structure": "a measured one from the Crystallography Open Database"}, "ground_state": {"method": "r²SCAN+rVV10", "program": "dft", "energy_above_hull_meV_per_atom": 250, "magnetic_order": "none"}, "notes_on_the_results": {"on_the_method": {"known_error": "We have no test on bands as narrow as its electrons' and holes', whose masses depend strongly on the functional, and whose real carriers often hop as small polarons."}}, "run_times": {"this_property": ["r²SCAN+rVV10 single point with band energies, 7 runs (44 atoms, 24 k-points): from 7 s (bands at 1 k-point) to 50 s (bands at 320 k-points) on 16 vCPUs (AMD EPYC), summing to 3.5 min.", "BoltzTraP2, band interpolation and Boltzmann transport (44 atoms, 7 bands, 632 irreducible k-points): 22 s on 4 vCPUs (AMD EPYC).", "Together these used 58 vCPU-minutes."]}}